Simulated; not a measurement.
{"formula": "SrNb2F11", "space_group": "Ibam", "property": "magnetic ground state among collinear orders", "method": {"name": "r²SCAN", "program": "dft", "known_error": "On oxides and halides that come out as metals without a U in our tests, it told rightly whether a magnet has a net moment or is an antiferromagnet in 25 of 44, and gave moments to 32 of 38 that have no magnetic order. Its competing phases and elements may have used one too. Put on one zero, their energies agreed within 0.13 meV per atom in nine of ten, but about one magnetic run in fifty ended in another state."}, "notes": ["The moments are spins alone, and a site's is that within a sphere whose radius is about 0.4 of its atom's shortest bond.", "The polarisation is averaged over about 0.1 eV.", "Without a U, r²SCAN can turn an insulating oxide or halide with moments into a metal.", "r²SCAN can give a metal moments that are too large, or that the real one lacks, and can choose the wrong order."], "caution": "Some of these results are doubtful; see the notes after them.", "values": {"magnetic_order": "ferromagnetic", "kind_of_order_is_decided_in_this_method": false, "net_moment_μB_per_formula_unit": 1.0, "magnetisation_T": 0.054, "site_moments_μB": {"Nb": 0.24}, "spin_polarisation_at_fermi_level_percent": 100, "whole_band_gap_of_the_insulating_spin_eV": 5.6, "list_of_orders": [{"order": "parallel spins", "energy_meV_per_magnetic_atom": 0}, {"order": "spins opposed in none of the Nb–Nb pairs at 4.09 Å, none at 4.13 Å and all at 5.95 Å", "energy_meV_per_magnetic_atom": 0.1}, {"order": "spins opposed in all of the Nb–Nb pairs at 4.09 Å, none at 4.13 Å and none at 5.95 Å", "energy_meV_per_magnetic_atom": 9.6}, {"order": "spins opposed in all of the Nb–Nb pairs at 4.09 Å, none at 4.13 Å and all at 5.95 Å", "energy_meV_per_magnetic_atom": 9.6}, {"order": "spins opposed in all of the Nb–Nb pairs at 4.09 Å, all at 4.13 Å and none at 5.95 Å", "energy_meV_per_magnetic_atom": 66}]}, "structure": {"cell": {"a": 7.682, "b": 10.006, "c": 11.189}, "sites": [["Sr", "4a", 0, 0, 0.25], ["Nb", "8j", 0.1315, 0.3202, 0], ["F", "4d", 0.5, 0, 0], ["F", "8j", 0.135, 0.7166, 0], ["F", "16k", 0.0971, 0.1926, 0.1284], ["F", "16k", 0.2445, 0.0764, 0.3801]], "relaxed_in": "r²SCAN", "starting_structure": "a calculated one from the Alexandria database"}, "ground_state": {"method": "r²SCAN", "program": "dft", "energy_above_hull_meV_per_atom": 29}, "notes_on_the_results": {"notes": ["By their coarse meshes of k-points, the list's energies can be several meV off.", "The magnetic order is undecided, since the lowest states are too close to rank with confidence. One of them has opposed spins and no net moment, and the values are for another. The pairs that F bridges at over 140° are Nb–F–Nb at 4.09 Å (160°) and 4.13 Å (180°).", "This is the lowest state found from ten collinear starts. The list's distances and energies, per Nb, are from rougher runs with fewer k-points, on the structure relaxed from parallel spins. With the full k-points, and relaxed only where that promised a gain, the best other state lies 0.1 meV per Nb higher. The list leaves out further states, from +27 up.", "It is a half-metal, with its gap in the minority spin."]}}